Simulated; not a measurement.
{"formula": "Na4UPu3S8", "space_group": "R-3m", "property": "relaxed structure and formation energy", "method": {"name": "r²SCAN", "program": "dft", "known_error": "On compounds of Pa to Cm in our tests, with or without rVV10, it missed over 50 measured formation enthalpies by 0.07 to 0.08 eV per atom and 147 volumes by 2.2% on average."}, "notes": ["A learned potential took the relaxation's first steps, and DFT finished it. No distortion of lower symmetry was looked for, except any that an order of spins or orbitals brings, so the crystal may be unstable against one.", "In our tests the cohesive energies of Th to Cm missed by up to 1 eV per atom.", "The density takes Pu's mass number as 244.", "A label such as Na1 counts that element's sites, in the structure's order.", "A partly filled 5f shell has several states in r²SCAN, and a calculation can end in one that is up to 0.1 eV per atom above the lowest, with another gap and another ranking of the magnetic orders.", "The moments on uranium and plutonium are the spins alone, without the orbital moment, which opposes the spin and is usually as large or larger. The real moments on uranium and plutonium, and their order, may be quite different, or they may vanish. With five 5f electrons plutonium's real moment is about 1 μB at most, and with six it is zero, so a larger spin here doesn't mean a larger real moment.", "Uranium and plutonium have no stable isotopes, so this crystal is radioactive.", "r²SCAN can choose the wrong magnetic order, or give one to a crystal that really has none."], "caution": "Some of these results are doubtful; see the notes after them.", "values": {"formation_energy_eV_per_atom": -1.905, "cohesive_energy_eV_per_atom": 4.6, "band_gap_eV": 0.21, "density_g_per_cm3": 5.73, "volume_Å3_per_atom": 23.9, "magnetic_order": "ferromagnetic", "kind_of_order_is_decided_in_this_method": false, "net_moment_μB_per_formula_unit": 18.0, "dimensions_of_bonding": 3, "is_polar": false, "nearest_neighbours_Å": {"U–S": 2.8, "Pu–S": 2.81, "Na–S": 2.95}, "neighbours": {"Na1": "6 S at 2.97 Å [NaS₆ octahedron]", "Na2": "6 S at 2.95 Å [NaS₆ octahedron]", "U": "6 S at 2.80 Å [US₆ octahedron, angles 87 to 93°]", "Pu": "6 S (2 at 2.81 and 4 at 2.82 Å) [PuS₆ octahedron, angles 86 to 94°]", "S1": "3 Pu at 2.81 Å and 3 Na at 2.95 Å", "S2": "1 U at 2.80 Å, 2 Pu at 2.82 Å and 3 Na (2 at 2.95 and 1 at 2.97 Å)"}}, "structure": {"cell": {"a": 8.184, "c": 19.778}, "sites": [["Na", "3a", 0, 0, 0], ["Na", "9e", 0.5, 0, 0], ["U", "3b", 0, 0, 0.5], ["Pu", "9d", 0.5, 0, 0.5], ["S", "6c", 0, 0, 0.2436], ["S", "18h", 0.1654, 0.8346, 0.5771]], "relaxed_in": "r²SCAN", "before_relaxation": {"source": "a calculated one from the Alexandria database", "space_group": "R-3m", "cell": {"a": 8.071, "c": 19.886}, "sites": [["Na", "3a", 0, 0, 0], ["Na", "9e", 0.5, 0, 0], ["U", "3b", 0, 0, 0.5], ["Pu", "9d", 0.5, 0, 0.5], ["S", "6c", 0, 0, 0.2422], ["S", "18h", 0.1635, 0.8365, 0.5753]]}}, "notes_on_the_results": {"notes": ["Through its 6 S, Na1 shares edges with 6 Na and 6 Pu, and corners with 6 U. Through its 6 S, Na2 shares edges with 6 Na, 2 U and 4 Pu, and corners with 6 Pu. Through its 6 S, U shares edges with 6 Na and 6 Pu, and corners with 6 Na. Through its 6 S, Pu shares edges with 6 Na, 2 U and 4 Pu, and corners with 6 Na.", "The formation energy is relative to bcc Na, α-U, distorted δ-Pu (not its usual form, antiferromagnetic in r²SCAN, unlike the real metal) and orthorhombic S₈.", "No energy above the hull was calculated in this method.", "The magnetic order is undecided, since the lowest states are too close to rank with confidence.", "The magnetic order is in doubt, since the runs that ranked the orders may have filled the orbitals differently.", "An order of the f orbitals shifts atoms by up to 0.01 Å, which is averaged out in the structure that is given. Before that averaging, U has 6 S (2 at 2.78, 2 at 2.80 and 2 at 2.81 Å).", "Whether the band gap is direct is left open, since the calculated cell is nearly 4 copies of a smaller one, whose bands it folds together. r²SCAN puts the filled 5f levels of uranium and plutonium too high and the empty ones too low, so the real gap may be much wider than r²SCAN's.", "The f electrons can settle in several states here, and a plain start needn't reach the lowest. So after a first relaxation and search of the magnetic orders, the DFT code searched for it, on coarse settings and with no symmetry imposed. The r²SCAN structure and order were then found again, starting from that search's orbitals, which may have less symmetry than the structure that is given. A lower state may still exist, as in a larger cell. Each search of the orbitals was also tried with a negligible U, of 10⁻⁶ eV, which can change where it ends. The crystal isn't compared with competing phases, since their orbitals weren't searched in that way. The ground state wasn't run with spin–orbit coupling, since such a run can't be started from chosen orbitals here."]}, "run_times": {"relaxation_and_ground_state": ["The learned potential PET-OMat, first guess at the structure, which DFT may not use (16 atoms): 8 s on 4 vCPUs (AMD EPYC).", "r²SCAN single point, 18 runs (spin-polarised): from 1.9 min (16 atoms, 48 k-points, light settings) to 41 min (32 atoms, 24 k-points, light settings) on 4 vCPUs (Intel Xeon), summing to 3.7 h.", "r²SCAN single point, 21 runs (spin-polarised): from 21 s (16 atoms, 5×5×5 k-mesh, light settings) to 22 min (32 atoms, 24 k-points) on 16 vCPUs, summing to 1.8 h.", "r²SCAN relaxation, 7 runs (spin-polarised): from 1.7 min (16 atoms, 5×5×5 k-mesh, 5 steps) to 50 min (32 atoms, 72 k-points, 2 steps) on 16 vCPUs, summing to 1.8 h.", "r²SCAN relaxation (16 atoms, 48 k-points, spin-polarised, 9 steps): 43 min on 4 vCPUs (Intel Xeon).", "r²SCAN relaxation, with its SCF unconverged (16 atoms, 4×4×4 k-mesh, spin-polarised): 3.9 min on 16 vCPUs (Intel Xeon).", "r²SCAN search for the lowest filling of the orbitals, 6 runs (spin-polarised, light settings): from 1.9 min (16 atoms, 8 k-points) to 5.6 min (32 atoms, 4 k-points) on 4 vCPUs (Intel Xeon), summing to 25 min.", "r²SCAN single point, with its SCF unconverged (32 atoms, 24 k-points, spin-polarised): 45 min on 4 vCPUs (Intel Xeon).", "r²SCAN single point with band energies (16 atoms, 144 k-points, bands at 230 k-points, spin-polarised): 6.0 min on 16 vCPUs (Intel Xeon).", "r²SCAN single point with band energies (16 atoms, 144 k-points, bands at 66 k-points, spin-polarised): 18 min on 4 vCPUs (Intel Xeon).", "Together these used 84 vCPU-hours."]}}